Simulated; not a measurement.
{"material": "ZrO2 with La on 12.5% of the cation sites and compensating vacancies on 3.12% of the O sites, with the dopants in quasi-random arrangement 2, stress-free", "series": ["ZrO2 with 4 La on cation sites and 2 anion vacancies, in a cell of 32 formula units, stress-free: the dopants' arrangement changes", "ZrO2 with 4 X on cation sites and 2 anion vacancies, in a cell of 32 formula units, with the dopants in quasi-random arrangement 2, stress-free: the element X changes", "ZrO2 with 2n La on cation sites and n anion vacancies, in a cell of 32 formula units, with the dopants in quasi-random arrangement 2, stress-free: the number n changes"], "method": "Plane-wave PAW DFT in our DFT code, with static nuclei, in a neutral periodic cell of 32 formula units, Zr28La4O62. Structures were searched with the learned potential PET-MAD, which also proposed the steps, and relaxed on r²SCAN+rVV10's forces at the k-point (¼, ¼, ¼). Values in r²SCAN, PBEsol and LDA are each relaxed again in that functional, on its own lattice, and HSE06's are single points on the r²SCAN+rVV10 structures. Energies, gaps and charges are taken on four k-points that include Γ, after a search for lower electronic states, which also tries spin in the main method, and in the others if the gap is narrow. A gap is between the last filled and the first empty level there, a defect's included. The smooth cutoff is centred at 570 eV, or 510 eV in HSE06. The cell's edges are free and its angles held, but for the monoclinic phase's own. The polar phase's long axis is a, its polar and spacer layers alternate along b, and its polar axis is c. Space groups are those of the pure oxides. Each phase was tested for a plateau by relaxing its atoms further, towards 0.001 eV/Å, and then its cell if they moved, and any fall of over 0.5 meV per formula unit was kept. The cations are in one fixed quasi-random arrangement. Coordinations are Hoppe's effective ones, with their weighted bond lengths. PET-MAD tried each compensating vacancy or guest anion on each site in turn, separately in each stress-free phase. With several such vacancies that reaches only a few of their arrangements, so a phase's lowest one may lie several to tens of meV per formula unit under the one that is given. The search for the tetragonal phase leans against forms in which Hf and Zr lose their eighth bond, and of two searches for a sevenfold phase, one that keeps it whole is preferred to one that half collapses. Two cells' levels are lined up by the mean electrostatic potential at their O atoms. There is no vibrational, surface or interface energy.", "known_errors": ["The checks against measurements give mean differences, for r²SCAN+rVV10 unless another method is named. Our marks were set beforehand. A value's is in brackets, and changes between compositions or stresses have to be within 50% of their size, with 80% going the right way.", "The polar phase's lattice constants, against measured ones of HfO2 with Ce, Y or Zr and of ZrO2: 0.6% off on 16 values (mark 1%). This met our marks.", "The HSE06 gap, against a film of Hf0.5Zr0.5O2: 6% too high on 1 value (mark 10%). This met our marks.", "The tetragonal phase's energy over the monoclinic's at 0 K, against the heats of that change in hot HfO2 and ZrO2: 28% too high on 2 values (mark 30%); the change is 98% off. This missed our marks.", "Whether the dopants with which one lab found a high remanent polarisation (Y, La, Sr, Ba, Nd, Sm and Er) favour polar over monoclinic HfO2, at 6.25%, more than those with a low one (Al, Ga, In, Mg, Co and Ni): 42 of 42 pairs go the right way. This met our marks. The order within either group wasn't tested.", "Which way HfO2's phases move with more Y, Sr, Ba, Mg or Ce, against experiment: 5 of 6 go the right way. This met our marks. The wrong one is Mg's.", "Other dopants weren't checked, nor the effects of vacancies or strain.", "VASP's r²SCAN+rVV10 differs by 6% on 23 energies (of 36 meV per formula unit on average).", "In undoped crystals, on 33 energies (of 47 meV per formula unit on average), the differences from the RPA are 6% for r²SCAN+rVV10, 33% for r²SCAN, 13% for PBEsol, 35% for LDA and 50% for HSE06.", "A doped cell's stress-free phases are searched twice, the second time harder. So a lower form may remain.", "Another quasi-random arrangement of the dopants changed 84 energies between phases by 24% on average, and 28 meV per formula unit at most."], "doubts": ["Some of these results are doubtful; see the notes after them."], "energy_over_the_polar_phase_meV_per_formula_unit": {"monoclinic (P2₁/c)": {"r²SCAN+rVV10": 2.2, "r²SCAN": -11.6, "PBEsol": -10.9, "HSE06": -22.5, "methods_agree_on_the_sign": "no among these, but the polar phase isn't kept in LDA"}, "antipolar orthorhombic (Pbca)": {"r²SCAN+rVV10": -33.7, "r²SCAN": -29.4, "PBEsol": -29.5, "HSE06": -27.7, "methods_agree_on_the_sign": "yes among these, but the polar phase isn't kept in LDA"}, "tetragonal (P4₂/nmc)": {"r²SCAN+rVV10": -76.3, "r²SCAN": -72.4, "PBEsol": -72.6, "HSE06": -74.2, "methods_agree_on_the_sign": "yes among these, but the polar phase isn't kept in LDA"}}, "lowest_of_these": {"r²SCAN+rVV10": "tetragonal", "r²SCAN": "tetragonal", "PBEsol": "tetragonal", "HSE06": "tetragonal"}, "changes": {"from": "ZrO2 with La on 12.5% of the cation sites and compensating vacancies on 3.12% of the O sites, stress-free", "the polar phase's own energy, in meV per formula unit": {"r²SCAN+rVV10": 14.3, "r²SCAN": 13.2, "PBEsol": 15.7, "HSE06": 14.5, "methods_agree_on_the_sign": "yes among these, but the polar phase isn't kept in LDA"}, "the monoclinic (P2₁/c) phase's energy over the polar phase's, in meV per formula unit": {"r²SCAN+rVV10": -4.8, "r²SCAN": -3.1, "PBEsol": -4.2, "HSE06": -2.5, "methods_agree_on_the_sign": "yes among these, but the polar phase isn't kept in LDA", "note": "In the other case a cell that this rests on has partly collapsed towards another phase or variant."}, "the antipolar orthorhombic (Pbca) phase's energy over the polar phase's, in meV per formula unit": {"r²SCAN+rVV10": -34.3, "r²SCAN": -32.8, "PBEsol": -32.6, "HSE06": -34.2, "methods_agree_on_the_sign": "yes among these, but the polar phase isn't kept in LDA", "note": "In the other case a cell that this rests on has partly collapsed towards another phase or variant. Its record lists a further doubt on this."}, "the tetragonal (P4₂/nmc) phase's energy over the polar phase's, in meV per formula unit": {"r²SCAN+rVV10": -45.0, "r²SCAN": -47.1, "PBEsol": -41.8, "HSE06": -49.9, "methods_agree_on_the_sign": "yes among these, but the polar phase isn't kept in LDA", "note": "In the other case a cell that this rests on has partly collapsed towards another phase or variant."}, "the polar phase's gap, in eV": {"r²SCAN+rVV10": -0.26, "r²SCAN": -0.26, "PBEsol": -0.22, "HSE06": -0.29, "methods_agree_on_the_sign": "yes among these, but the polar phase isn't kept in LDA", "note": "In the other case a cell that this rests on has partly collapsed towards another phase or variant."}, "the polar phase's last filled and first empty levels, in eV": {"HSE06": [-0.01, -0.3]}}, "phases": {"polar orthorhombic (Pca2₁)": {"search": "PET-MAD relaxed 363 starts, of which 137 kept this phase, and r²SCAN+rVV10 refined 18.", "r²SCAN+rVV10": {"a_b_c_A": [5.307, 5.147, 5.173], "volume_per_cation_site_A3": 35.32, "by_element": {"La": {"coordination": 7.3, "bond_A": 2.433, "bader_charge_e": 2.16}, "Zr": {"coordination": 6.4, "bond_A": 2.139, "bader_charge_e": 2.67}, "O": {"coordination": 3.2, "bond_A": 2.151, "bader_charge_e": -1.35}}, "mean_anion_shifts_from_fluorite_A": {"tetragonal_along_a": 0.289, "polar_along_c": 0.234, "antipolar_along_c": 0.236}, "rms_shift_from_the_pure_phase_A": 0.3}, "r²SCAN": {"a_b_c_A": [5.322, 5.159, 5.188]}, "PBEsol": {"a_b_c_A": [5.291, 5.134, 5.159]}, "gap_eV": {"r²SCAN+rVV10": 3.79, "r²SCAN": 3.83, "PBEsol": 3.35, "HSE06": 4.87}, "lowest_sites_found": [{"what": "anion vacancy", "bonded_sites": ["Zr", "Zr", "Zr"], "nearest_dopant_A": 3.6, "nearest_vacancy_A": 5.9}, {"what": "anion vacancy", "bonded_sites": ["Zr", "Zr", "Zr"], "nearest_dopant_A": 3.8, "nearest_vacancy_A": 5.9}]}, "monoclinic (P2₁/c)": {"search": "PET-MAD relaxed 251 starts, of which 159 kept this phase, and r²SCAN+rVV10 refined 18.", "r²SCAN+rVV10": {"a_b_c_A": [5.371, 5.188, 5.261], "angles_deg": [90.0, 90.0, 97.3], "volume_per_cation_site_A3": 36.36, "by_element": {"La": {"coordination": 6.8, "bond_A": 2.407, "bader_charge_e": 2.15}, "Zr": {"coordination": 6.3, "bond_A": 2.136, "bader_charge_e": 2.67}, "O": {"coordination": 3.2, "bond_A": 2.151, "bader_charge_e": -1.34}}}, "r²SCAN": {"a_b_c_A": [5.398, 5.207, 5.269], "angles_deg": [90.0, 90.0, 97.6]}, "PBEsol": {"a_b_c_A": [5.363, 5.182, 5.251], "angles_deg": [90.0, 90.0, 97.8]}, "LDA": {"a_b_c_A": [5.31, 5.141, 5.208], "angles_deg": [90.0, 90.0, 97.6]}, "gap_eV": {"r²SCAN+rVV10": 3.88, "r²SCAN": 3.91, "PBEsol": 3.42, "LDA": 3.39, "HSE06": 4.93}, "last_filled_and_first_empty_levels'_shifts_from_the_polar_phase_eV": {"HSE06": [-0.07, -0.01]}, "lowest_sites_found": [{"what": "anion vacancy", "bonded_sites": ["Zr", "Zr", "Zr"], "nearest_dopant_A": 4.3, "nearest_vacancy_A": 7.0}, {"what": "anion vacancy", "bonded_sites": ["La", "Zr", "Zr"], "nearest_dopant_A": 2.1, "nearest_vacancy_A": 7.0}]}, "antipolar orthorhombic (Pbca)": {"search": "PET-MAD relaxed 171 starts, of which 161 kept this phase, and r²SCAN+rVV10 refined 12.", "r²SCAN+rVV10": {"a_b_c_A": [5.273, 5.138, 5.166], "volume_per_cation_site_A3": 35.0, "by_element": {"La": {"coordination": 7.3, "bond_A": 2.457, "bader_charge_e": 2.15}, "Zr": {"coordination": 6.6, "bond_A": 2.145, "bader_charge_e": 2.68}, "O": {"coordination": 3.3, "bond_A": 2.157, "bader_charge_e": -1.35}}}, "r²SCAN": {"a_b_c_A": [5.285, 5.152, 5.181]}, "PBEsol": {"a_b_c_A": [5.257, 5.126, 5.153]}, "LDA": {"a_b_c_A": [5.215, 5.091, 5.113]}, "gap_eV": {"r²SCAN+rVV10": 3.98, "r²SCAN": 4.0, "PBEsol": 3.51, "LDA": 3.51, "HSE06": 5.09}, "last_filled_and_first_empty_levels'_shifts_from_the_polar_phase_eV": {"HSE06": [0.1, 0.32]}, "lowest_sites_found": [{"what": "anion vacancy", "bonded_sites": ["La", "La", "Zr"], "nearest_dopant_A": 2.1, "nearest_vacancy_A": 6.0}, {"what": "anion vacancy", "bonded_sites": ["Zr", "Zr", "Zr"], "nearest_dopant_A": 4.3, "nearest_vacancy_A": 6.0}]}, "tetragonal (P4₂/nmc)": {"search": "PET-MAD relaxed 227 starts, of which 189 kept this phase, and r²SCAN+rVV10 refined 13.", "r²SCAN+rVV10": {"a_b_c_A": [5.172, 5.165, 5.238], "volume_per_cation_site_A3": 34.98, "by_element": {"La": {"coordination": 7.8, "bond_A": 2.464, "bader_charge_e": 2.16}, "Zr": {"coordination": 6.6, "bond_A": 2.147, "bader_charge_e": 2.69}, "O": {"coordination": 3.3, "bond_A": 2.165, "bader_charge_e": -1.35}}, "rms_shift_from_the_pure_phase_A": 0.34, "share_of_Hf_and_Zr_with_eight_bonds_of_those_that_vacancies_allow": 0.29}, "r²SCAN": {"a_b_c_A": [5.183, 5.177, 5.257]}, "PBEsol": {"a_b_c_A": [5.158, 5.15, 5.218]}, "LDA": {"a_b_c_A": [5.121, 5.111, 5.168]}, "gap_eV": {"r²SCAN+rVV10": 4.28, "r²SCAN": 4.32, "PBEsol": 3.78, "LDA": 3.78, "HSE06": 5.41}, "last_filled_and_first_empty_levels'_shifts_from_the_polar_phase_eV": {"HSE06": [-0.11, 0.43]}, "lowest_sites_found": [{"what": "anion vacancy", "bonded_sites": ["Zr", "Zr", "Zr", "Zr"], "nearest_dopant_A": 4.1, "nearest_vacancy_A": 7.4}, {"what": "anion vacancy", "bonded_sites": ["Zr", "Zr", "Zr", "Zr"], "nearest_dopant_A": 4.1, "nearest_vacancy_A": 7.4}]}, "non-polar orthorhombic (Pbcn)": {"search": "PET-MAD relaxed 387 starts, of which 0 kept this phase, and r²SCAN+rVV10 refined 2.", "not_found": "In r²SCAN+rVV10 it relaxed to a structure nearer to the tetragonal phase. It ended 0.34 Å rms from the pure tetragonal phase, with 5 atoms over 0.7 Å from its sites, and 21% of the way to the polar phase. That end lies at -34.9 meV per formula unit from the polar phase."}}, "r²SCAN+rVV10_structure_of_the_polar_phase": {"cell_A": [[10.615, 0.0, 0.0], [0.0, 10.293, 0.0], [0.0, 0.0, 10.345]], "fractional_positions": {"La": "0.0072 0.9968 0.0167; 0.9902 0.2534 0.2593; 0.2456 0.9925 0.7445; 0.2564 0.5085 0.2502", "Zr": "0.0127 0.0053 0.5093; 0.9873 0.2435 0.7527; 0.0110 0.5127 0.9988; 0.0133 0.5114 0.5026; 0.9874 0.7383 0.2527; 0.9707 0.7375 0.7452; 0.2432 0.0180 0.2647; 0.2572 0.2415 0.9937; 0.2602 0.2460 0.5086; 0.2255 0.5081 0.7485; 0.2586 0.7309 0.9868; 0.2694 0.7398 0.4966; 0.5141 0.0113 0.9873; 0.4966 0.0104 0.4851; 0.4824 0.2416 0.2419; 0.4804 0.2527 0.7600; 0.5159 0.5128 0.0035; 0.5184 0.5036 0.4942; 0.5165 0.7532 0.2606; 0.4845 0.7214 0.7492; 0.7293 0.0177 0.2412; 0.7498 0.0128 0.7553; 0.7624 0.2485 0.9949; 0.7594 0.2338 0.5060; 0.7369 0.5084 0.2488; 0.7324 0.5031 0.7491; 0.7612 0.7440 0.9977; 0.7639 0.7405 0.4945", "O": "0.1498 0.1388 0.1301; 0.1274 0.1268 0.3876; 0.1244 0.1577 0.6248; 0.1181 0.1571 0.8749; 0.0627 0.4346 0.1671; 0.1608 0.3987 0.4363; 0.0561 0.4218 0.6871; 0.1830 0.4189 0.9311; 0.1295 0.6690 0.1162; 0.1228 0.6539 0.3815; 0.1337 0.6527 0.6245; 0.1107 0.6482 0.8672; 0.0968 0.9000 0.2291; 0.1935 0.9163 0.4995; 0.0386 0.9091 0.6914; 0.1944 0.9014 0.9536; 0.3894 0.0766 0.1337; 0.3682 0.1270 0.3812; 0.3978 0.1269 0.6207; 0.3734 0.1196 0.8828; 0.3215 0.3167 0.1657; 0.4129 0.3632 0.4133; 0.3101 0.3450 0.6830; 0.4281 0.3529 0.9260; 0.3978 0.6632 0.1181; 0.3952 0.6335 0.3850; 0.3710 0.6060 0.6277; 0.3675 0.6035 0.8701; 0.3836 0.8788 0.3376; 0.4274 0.8563 0.6076; 0.4199 0.8533 0.8847; 0.6197 0.1516 0.1148; 0.6102 0.1381 0.3674; 0.6382 0.0930 0.6127; 0.6174 0.1447 0.8645; 0.5507 0.4217 0.1797; 0.6721 0.3970 0.4213; 0.5639 0.4031 0.6673; 0.6697 0.4102 0.9225; 0.6432 0.6398 0.1277; 0.6284 0.6352 0.3765; 0.6282 0.6400 0.6254; 0.6132 0.6435 0.8786; 0.5843 0.8997 0.1453; 0.6419 0.8819 0.4024; 0.6675 0.9030 0.9026; 0.8547 0.1166 0.1293; 0.8526 0.0960 0.3871; 0.8875 0.1107 0.6290; 0.8620 0.1195 0.8728; 0.8011 0.3557 0.1619; 0.9137 0.3481 0.4566; 0.8019 0.3320 0.6892; 0.9285 0.3471 0.9301; 0.8833 0.6181 0.1202; 0.8725 0.6037 0.3709; 0.8739 0.6065 0.6210; 0.8561 0.6024 0.8720; 0.8360 0.8569 0.1667; 0.9242 0.8398 0.4324; 0.7895 0.8433 0.6625; 0.9067 0.8347 0.9040"}}, "notes_on_the_results": {"doubts": ["The cell that is listed as the polar phase is strongly distorted, and lies 27% of the way to the antipolar phase. The other energies count from it.", "In LDA, the polar phase distorted past our own limits for counting it as that phase, or changed its variant. It ended 0.38 Å rms from the pure polar phase, with 8 atoms over 0.7 Å from its sites, and 41% of the way to the antipolar phase.", "The cell that is listed as tetragonal is so only on average. It has distorted with the cell's own period, and only 29% of the Hf and Zr that could have eight bonds keep them. An undistorted tetragonal phase would lie higher."]}, "run_times": ["one phase's search with PET-MAD, and its r²SCAN+rVV10 relaxations in our DFT code, 5 runs (94 atoms): 1,491 to 3,107 s each on 4 vCPUs (AMD EPYC).", "one phase's search with PET-MAD, and its r²SCAN+rVV10 relaxations in our DFT code, 5 runs (94 atoms): 4,246 to 7,391 s each on 8 vCPUs (AMD EPYC, Intel Xeon).", "tighter r²SCAN+rVV10 relaxations of the phases in our DFT code, 4 runs (94 atoms): 65 to 101 s each on 8 vCPUs (Intel Xeon).", "r²SCAN+rVV10 single points in our DFT code, with a search for lower electronic states and Bader charges (94 atoms): 1,428 s on 8 vCPUs (Intel Xeon).", "the phases, bands and saddle relaxed again in r²SCAN, in our DFT code, with steps from PET-MAD (94 atoms): 1,128 s on 8 vCPUs (Intel Xeon).", "tighter r²SCAN relaxations of the phases in our DFT code (94 atoms): 317 s on 8 vCPUs (Intel Xeon).", "r²SCAN single points in our DFT code, with a search for lower electronic states (94 atoms): 512 s on 8 vCPUs (AMD EPYC).", "the phases, bands and saddle relaxed again in PBEsol, in our DFT code, with steps from PET-MAD (94 atoms): 630 s on 8 vCPUs (Intel Xeon).", "tighter PBEsol relaxations of the phases in our DFT code (94 atoms): 2,136 s on 8 vCPUs (Intel Xeon).", "PBEsol single points in our DFT code, with a search for lower electronic states (94 atoms): 128 s on 8 vCPUs (Intel Xeon).", "the phases, bands and saddle relaxed again in LDA, in our DFT code, with steps from PET-MAD (94 atoms): 496 s on 8 vCPUs (Intel Xeon).", "tighter LDA relaxations of the phases in our DFT code (94 atoms): 150 s on 8 vCPUs (Intel Xeon).", "LDA single points in our DFT code, with a search for lower electronic states (94 atoms): 57 s on 8 vCPUs (AMD EPYC).", "HSE06 single points in our DFT code, with a search for lower electronic states (94 atoms): 2,803 s on 16 vCPUs (Intel Xeon)."]}